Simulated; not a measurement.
{"formula": "HfCoIrZn", "space_group": "F-43m", "property": "altermagnetism and spin splitting", "method": {"name": "r²SCAN", "program": "dft", "known_error": "Its classing of a given order agreed with a second analysis for all 137 antiferromagnets in our tests, so it is as sure as the calculated order and structure."}, "notes": ["The values leave out spin–orbit coupling.", "The remaining notes are on the crystal's structure and ground state.", "r²SCAN puts the magnetic metals Cr, Fe and Co too low in energy beside many of their compounds, so one that has been made can seem unstable, most of all where that element is among its competing phases.", "r²SCAN can give a metal moments that are too large, or that the real one lacks, and can choose the wrong order."], "caution": "The crystal's structure or ground state is in some doubt; see the notes after the results.", "structure": {"cell": {"a": 6.171}, "sites": [["Hf", "4a", 0, 0, 0], ["Co", "4c", 0.25, 0.25, 0.25], ["Ir", "4d", 0.75, 0.75, 0.75], ["Zn", "4b", 0.5, 0.5, 0.5]], "relaxed_in": "r²SCAN", "starting_structure": "a calculated one from the Open Quantum Materials Database"}, "values": {"is_altermagnet": false, "largest_spin_moment_within_a_sphere_μB": 1.23}, "ground_state": {"method": "r²SCAN", "program": "dft", "energy_above_hull_meV_per_atom": 85, "magnetic_order": "antiferromagnetic"}, "notes_on_the_results": {"notes": ["In the calculated order, spins are opposed in 2/3 of the Co–Co pairs at 4.36 Å and in 1/3 at 6.17 Å. The real crystal's pattern can be another.", "It isn't an altermagnet, since a translation takes one spin's atoms to the other's, which makes the two spins' bands the same at every k-point. None of the orders that were searched is one.", "The remaining notes are on the crystal's structure and ground state.", "In its magnetic order, a distortion strains the crystal by up to 1.0%, which is averaged out in the structure that is given."]}}